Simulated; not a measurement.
{"formula": "BaTiPdAs2", "space_group": "I-4m2", "property": "effective masses", "method": {"name": "r²SCAN without spin–orbit coupling or phonons, as the bare bands' conductivity masses, averaged over each edge's carriers at 300 K", "program": "The DFT code and BoltzTraP2 26.3.1", "known_error": "Our tests don't cover masses that fail their checks, or that are from a gap under 0.1 eV."}, "notes": ["Carrier masses, by BoltzTraP2 on the DFT code's bands in r²SCAN without spin–orbit coupling, whose gap is 0.07 eV. They are averaged over the carriers in all of a band edge's valleys at 300 K, with one relaxation time. Below, k is in the reciprocal axes of the conventional cell. The figures in these notes are only a guide, and aren't given as values."], "caution": "Some of these results are doubtful; see the notes after them.", "structure": {"cell": {"a": 4.142, "c": 13.435}, "sites": [["Ba", "2a", 0, 0, 0], ["Ti", "2c", 0, 0.5, 0.25], ["Pd", "2d", 0, 0.5, 0.75], ["As", "4e", 0, 0, 0.3595]], "relaxed_in": "r²SCAN", "starting_structure": "a calculated one from the Alexandria database"}, "values": {"electron_mass_mₑ": null, "hole_mass_mₑ": null}, "ground_state": {"method": "r²SCAN", "program": "dft", "energy_above_hull_meV_per_atom": 0, "magnetic_order": "none"}, "notes_on_the_results": {"notes": ["Electrons, whose edge lies at a point near k = (0.37, 0.37, 0): 0.98 mₑ in the ab plane and 0.99 along c, with a harmonic mean of 0.99. Their density-of-states mass, with all bands and valleys, is 3.97 mₑ. At the edge's own wavevector, the next band lies 0.57 eV higher. Among the states within 0.1 eV of the edge, that vertical distance falls to about 0.19 eV.", "Holes, whose edge lies at Γ: 1.05 mₑ in the ab plane and 0.37 along c, with a harmonic mean of 0.65. Their density-of-states mass, with all bands and valleys, is 0.84 mₑ. At the edge's own wavevector, the next band lies 0.21 eV lower. Among the states within 0.1 eV of the edge, that vertical distance falls to zero.", "With a gap under 0.1 eV the masses are unsure, since a slight error in the levels could close it, or change a light mass greatly.", "The remaining notes are on the crystal's structure and ground state.", "In r²SCAN, a gap as narrow as this crystal's is often half the real one, or less."]}, "run_times": {"this_property": ["r²SCAN single point with band energies, 7 runs (5 atoms, 400 k-points): from 15 s (bands at 1 k-point) to 49 s (bands at 320 k-points) on 4 vCPUs (AMD EPYC), summing to 3.5 min.", "BoltzTraP2, band interpolation and Boltzmann transport (5 atoms, 5 bands, 663 irreducible k-points): 29 s on 4 vCPUs (AMD EPYC).", "Together these used 16 vCPU-minutes."]}}